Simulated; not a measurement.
{"formula": "Gd2Mo2O7", "space_group": "I4_1/a", "property": "core-level binding energy in X-ray photoemission", "of": {"line": "Gd 3d5/2"}, "method": {"name": "r²SCAN+U (U = 2.7 eV on Mo) without the valence electrons' spin–orbit coupling, with a core electron taken out of one atom in a supercell of 88 atoms, and the valence electrons relaxed (ΔSCF), but with at most seven electrons in that atom's 4f shell", "program": "The DFT code for the core holes, with the earlier builds' PAW data, and the DFT code for the rest", "known_error": "We have set no other line with a U against a measurement. Without one, r²SCAN's own energies in crystals with a gap were usually too high, by up to 1.3 eV for a 1s line and 3.8 for others. From a many-body calculation of the free atom, the DFT code estimates that r²SCAN puts this level 0.9 eV (0.08%) too low, which isn't added."}, "notes": ["The spins were started in the crystal's ferromagnetic order. The calculated moment on Gd, if it is real, would split the line into a multiplet. The hole's spin is lined up with it in the cheaper way, and only that one energy is given. Whether the hole leaves its atom in the same spin state isn't checked.", "Counted from the valence band's top, an energy tells as much of that top as of the atom's charge, and a spectrum that is counted from the Fermi level would lie higher.", "A real line of Gd is often split, since a hole can change the filling of the f shell or couple to it, and this gives only one energy for it.", "The energies are the calculation's own, with no measured line to set their scale. In the supercell, the DFT code's search for a lower state of the electrons was off. Satellites, vibrations and surfaces are left out.", "The remaining notes are on the crystal's structure and ground state.", "The gap in r²SCAN+U may be too narrow, but a U on Mo or W can also open a gap in a crystal that is really a metal.", "r²SCAN+U can choose the wrong magnetic order, or give one to a crystal that really has none.", "With a U, an order of the d orbitals can distort a crystal far more than it really does."], "structure": {"origin_choice": 2, "cell": {"a": 7.346, "c": 10.361}, "sites": [["Gd", "8c", 0, 0, 0], ["Mo", "8d", 0, 0, 0.5], ["O", "4a", 0, 0.25, 0.125], ["O", "8e", 0, 0.25, 0.4153], ["O", "16f", 0.2086, 0.0366, 0.6328]], "relaxed_in": "r²SCAN+U (U = 2.7 eV on Mo)", "starting_structure": "a calculated one from the Materials Project"}, "values": {"binding_energy_from_the_valence_band_top_eV": 1186.06, "counted_from": "the valence band's top"}, "ground_state": {"method": "r²SCAN+U", "program": "dft", "energy_above_hull_meV_per_atom": 0, "magnetic_order": "ferromagnetic"}, "notes_on_the_results": {"notes": ["The 4f shell of the atom with the hole is limited to the seven electrons of Gd³⁺, as in the final state of the main line. The hole would otherwise draw in more. The limit also keeps the empty 4f orbitals out of ordinary bonding, which may make the energy a little too high.", "The hole leaves the supercell charged. The DFT code adds 0.32 eV for its periodic images, with the electrons' permittivity of 6.2 to 6.3 that it gives in PBEsol+U.", "The remaining notes are on the crystal's structure and ground state.", "The crystal's relaxation began in space group Fd-3m with 22 atoms in the primitive cell, and didn't keep that symmetry."]}, "run_times": {"this_property": ["r²SCAN+U single point (22 atoms, 36 k-points, spin-polarised): 17 s on 4 vCPUs (AMD EPYC).", "PBEsol+U DFPT permittivity and Born charges with their ground state (22 atoms, 5×5×5 k-mesh, 6×6×6 k-mesh for the field's response in a reduced basis, spin-polarised): 6.1 min on 32 vCPUs (Intel Xeon).", "pydefect, image-charge correction: 2 s on 4 vCPUs (AMD EPYC).", "r²SCAN single point (22 atoms, 36 k-points, spin-polarised): 50 s on 4 vCPUs (AMD EPYC).", "r²SCAN+U ΔSCF core-level binding energy from a ground state and a core-hole run (88 atoms, 9 k-points, spin-polarised): 76 s on 16 vCPUs (Intel Xeon).", "Together these used 3.7 vCPU-hours."]}}